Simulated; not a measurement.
{"formula": "BaPtNpO6", "space_group": "P312", "property": "magnetic ground state among collinear orders", "method": {"name": "r²SCAN", "program": "dft", "known_error": "On compounds of Ce, Yb and the actinides in our tests, it told rightly whether a magnet has a net moment or is an antiferromagnet in 29 of 41, and gave moments to 30 of 43 that have no magnetic order."}, "notes": ["The moments are spins alone, and a site's is that within a sphere whose radius is about 0.4 of its atom's shortest bond.", "The values with spin–orbit coupling rest on a further run, with no atom moved and the spins started along c. All the others leave it out. A small change in an actinide's spin doesn't show that the coupling matters little.", "A partly filled 5f shell has several states in r²SCAN, and a calculation can end in one that is up to 0.1 eV per atom above the lowest, with another gap and another ranking of the magnetic orders.", "The moments on neptunium are the spins alone, without the orbital moment, which opposes the spin and is usually as large or larger. The real moments on neptunium, and their order, may be quite different, or they may vanish.", "r²SCAN puts the filled 5f levels of neptunium too high and the empty ones too low, so the real gap may be much wider than r²SCAN's, as it was by 1.5 to 2 eV in our tests of three dioxides.", "With spin–orbit coupling a gap in r²SCAN is usually too narrow, so it needn't be nearer the real one than the gap without."], "caution": "Some of these results are doubtful; see the notes after them.", "structure": {"cell": {"a": 5.332, "c": 5.977}, "sites": [["Ba", "1a", 0, 0, 0], ["Pt", "1d", "1/3", "2/3", 0.5], ["Np", "1f", "2/3", "1/3", 0.5], ["O", "6l", 0.0081, 0.3668, 0.691]], "relaxed_in": "r²SCAN", "starting_structure": "a calculated one from the Alexandria database"}, "values": {"magnetic_order": "ferromagnetic", "kind_of_order_is_decided_in_this_method": false, "net_moment_μB_per_formula_unit": 1.0, "magnetisation_T": 0.079, "site_moments_μB": {"Np": 1.06, "O": -0.05}, "with_spin_orbit": {"sizes_of_spin_moments_μB": {"Np": 0.97}, "net_spin_moment_μB_per_formula_unit": 0.94}, "without_it_on_the_same_k_points": {"sizes_of_spin_moments_μB": {"Np": 1.06}, "net_spin_moment_μB_per_formula_unit": 1.0}, "list_of_orders": [{"order": "spins opposed in none of the Np–Np pairs at 5.33 Å and all at 5.98 Å", "energy_meV_per_magnetic_atom": -0.1}, {"order": "parallel spins", "energy_meV_per_magnetic_atom": 0}, {"order": "spins opposed in 2/3 of the Np–Np pairs at 5.33 Å and none at 5.98 Å", "energy_meV_per_magnetic_atom": 0.1}, {"order": "spins opposed in 2/3 of the Np–Np pairs at 5.33 Å and all at 5.98 Å", "energy_meV_per_magnetic_atom": 0.1}]}, "ground_state": {"method": "r²SCAN", "program": "dft", "energy_above_hull_meV_per_atom": 72}, "notes_on_the_results": {"notes": ["By their coarse meshes of k-points, the list's energies can be several meV off.", "The lowest orders that were compared lie within 1 meV per magnetic atom of each other, so in this method the crystal would order only below about 10 K, if at all, unless other pairs of spins couple more strongly.", "The magnetic order is undecided, since the lowest states are too close to rank with confidence. One of them has opposed spins and no net moment, and the values are for another.", "No state is clearly lower than this one, of those found from five collinear starts. The list's distances and energies, per Np, are from rougher runs with fewer k-points, on the structure relaxed from parallel spins. With the full k-points, and relaxed only where that promised a gain, the best other state lies 0.1 meV per Np lower. That is so slight that parallel spins are shown by convention. The list leaves out the state without moments, which lies at +654."]}}